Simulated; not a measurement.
{"formula": "BiTeCl", "space_group": "P6_3mc", "property": "the band gap as a Kohn–Sham gap plus an explicit derivative discontinuity", "method": {"name": "the GLLB-SC potential, starting from the crystal as relaxed in r²SCAN+rVV10", "program": "GPAW 26.7.0", "run_in": "GLLB-SC", "in_general": "Kuisma and colleagues' potential (2010) models exact exchange, and jumps when an electron is added. It runs self-consistently on the ground state's structure, in any antiferromagnetic order, without spin–orbit coupling. Against measured gaps (Tran and Blaha's list, 2017), at measured cells, ours err by 0.35 eV without bias for 29 common s–p semiconductors. They average 0.8 eV too high for 19 wide-gap insulators, and 0.9 too low for four copper(I) compounds. GPAW gives the levels and the discontinuity, and our own scripts find the band edges. Any check in JDFTx uses pseudopotentials from an atomic solver of our own, since it can't read GPAW's files."}, "structure": {"cell": {"a": 4.257, "c": 12.628}, "sites": [["Bi", "2b", "1/3", "2/3", 0], ["Te", "2b", "1/3", "2/3", 0.3619], ["Cl", "2a", 0, 0, 0.1324]], "relaxed_in": "r²SCAN+rVV10", "starting_structure": "a calculated one from the Materials Project"}, "values": {"band_gap_in_GLLB-SC_in_eV": 2.2, "excess_of_the_least_direct_gap_over_the_band_gap_in_GLLB-SC_in_eV": 0.05}, "notes_on_the_results": {"notes": ["Band gap in GLLB-SC, by GPAW, on the structure that r²SCAN+rVV10 gave: 2.20 eV, indirect, from a point near k = (0.03, 0.03, 0) to Γ. At their nearest, the two edges' k-points lie 0.10 Å⁻¹ apart. The least direct gap is 2.25 eV, at Γ. Here k is in the reciprocal axes of the conventional cell.", "The Kohn–Sham levels lie 1.55 eV apart, and the derivative discontinuity raises the empty ones by 0.65 eV.", "Band gap in r²SCAN+rVV10 itself, by our DFT code in the ground state: 1.51 eV, indirect, from a point near k = (0.03, 0.02, 0) to Γ."]}, "run_times": {"this_calculation": ["GPAW, GLLB-SC ground state and band-edge search (6 atoms, 54 k-points): 76 s on 16 vCPUs (AMD EPYC)."]}}